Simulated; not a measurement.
{"formula": "TaW2", "space_group": "P-3m1", "property": "plasma frequency and Fermi velocity", "method": {"name": "r²SCAN", "program": "The DFT code and BoltzTraP2 26.3.1", "known_error": "In our tests on 28 metals, its plasma frequencies missed the measured ones by 13% in the median and were mostly too high, most of all in the magnets Fe and FeSn, at 1.7 and 2.6 times the measured."}, "notes": ["BoltzTraP2 interpolated the bands from 449 irreducible k-points. The sums over the Fermi surface are at 300 K, without spin–orbit coupling. The plasma frequency is Drude's, unscreened. All electrons are taken to have one mean free path λ, which isn't calculated. Correlations that make electrons heavier are left out."], "caution": "The crystal's structure or ground state is in some doubt; see the notes after the results.", "structure": {"cell": {"a": 4.524, "c": 2.786}, "sites": [["Ta", "1a", 0, 0, 0], ["W", "2d", "1/3", "2/3", 0.3412]], "relaxed_in": "r²SCAN", "starting_structure": "a calculated one from the Alexandria database"}, "values": {"plasma_frequency_eV": 7.01, "rms_fermi_velocity_1e5_m_per_s": 8.94, "resistivity_times_mean_free_path_1e-16_ohm_m2": 9.39, "lowest_plasma_frequency_eV": 6.9, "highest_plasma_frequency_eV": 7.23, "resistivity_times_mean_free_path_along_best_axis_1e-16_ohm_m2": 8.96, "resistivity_times_mean_free_path_along_worst_axis_1e-16_ohm_m2": 9.63}, "ground_state": {"method": "r²SCAN", "program": "dft", "energy_above_hull_meV_per_atom": 34, "magnetic_order": "none"}, "notes_on_the_results": {"notes": ["The plasma frequency is 6.90 eV in the ab plane and 7.23 along c, with a root mean square of 7.01. On their own k-mesh, these sums have 0.39 states per eV and atom at the Fermi level.", "The resistivity times λ is 9.63 × 10⁻¹⁶ Ω m² in the ab plane and 8.96 along c, with a harmonic mean of 9.39.", "The remaining notes are on the crystal's structure and ground state.", "The crystal lies 34 meV per atom above another structure of this formula, one from OQMD in space group I4/mmm."]}, "run_times": {"this_property": ["r²SCAN single point with band energies, 3 runs (3 atoms, 1,050 k-points): from 11 s (bands at 449 k-points) to 12 s (bands at 190 k-points) on 4 vCPUs (Intel Xeon), summing to 34 s.", "BoltzTraP2, band interpolation and Boltzmann transport, 2 runs (3 atoms, 3 bands): 10 s (449 irreducible k-points) and 12 s (190 irreducible k-points) on 4 vCPUs (Intel Xeon).", "Together these used 3.7 vCPU-minutes."]}}